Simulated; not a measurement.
{"formula": "CsRuH2F8", "space_group": "C2/m", "property": "electric field gradients and quadrupole couplings", "method": {"name": "r²SCAN", "program": "dft", "known_error": "In our tests on 74 crystals, none a known magnet or with a U, 83 quadrupole couplings lay typically 10% from the measured ones, but small ones can be far off, and in four salts with nearly degenerate d orbitals Fe's Mössbauer splittings were mostly 1.6 to 3 times too large."}, "notes": ["The gradients are for atoms at rest. Vzz is the tensor's principal value of largest size. A coupling is the size of eQVzz/h, for the isotope's tabulated quadrupole moment Q (Stone, IAEA, INDC(NDS)-0833, 2021). A site's number counts its element's sites in the structure's order.", "The gradients are those of the magnetic state, whose order, uneven filling of the orbitals or slight distortion can give a site a gradient or an asymmetry that the structure's symmetry forbids. Where it makes a site's atoms differ, the largest is given. An NQR line leaves out the hyperfine field of that order, which would split it.", "Our tests had no ²H.", "The remaining notes are on the crystal's structure and ground state.", "r²SCAN can choose the wrong magnetic order, or give one to a crystal that really has none."], "caution": "The crystal's structure or ground state is in some doubt; see the notes after the results.", "structure": {"cell": {"a": 8.898, "b": 5.536, "c": 8.276, "beta": 103.29}, "sites": [["Cs", "2a", 0, 0, 0], ["Ru", "2c", 0, 0, 0.5], ["H", "4i", 0.2977, 0, 0.751], ["F", "4i", 0.2173, 0, 0.5567], ["F", "4i", 0.3204, 0, 0.8692], ["F", "8j", 0.0009, 0.2338, 0.662]], "relaxed_in": "r²SCAN", "starting_structure": "a calculated one from the Alexandria database"}, "values": {"sites": {"Cs": {"Vzz_1e21_V_per_m2": 6.39, "asymmetry": 0.45, "Vzz_axis": "at 80° to its shortest bond (to F)", "isotope": "133Cs", "quadrupole_coupling_size_MHz": 0.53, "highest_NQR_line_MHz": 0.111}, "Ru": {"Vzz_1e21_V_per_m2": 3.65, "asymmetry": 0.33, "isotope": "101Ru", "quadrupole_coupling_size_MHz": 40.6, "highest_NQR_line_MHz": 11.9}, "H": {"Vzz_1e21_V_per_m2": 3.55, "asymmetry": 0.0, "isotope": "2H", "quadrupole_coupling_size_MHz": 0.246, "highest_NQR_line_MHz": 0.184}, "F1": {"Vzz_1e21_V_per_m2": 13.8, "asymmetry": 0.27}, "F2": {"Vzz_1e21_V_per_m2": 21.6, "asymmetry": 0.03}, "F3": {"Vzz_1e21_V_per_m2": 13.5, "asymmetry": 0.06}}}, "ground_state": {"method": "r²SCAN", "program": "dft", "energy_above_hull_meV_per_atom": 27, "magnetic_order": "antiferromagnetic"}, "notes_on_the_results": {"notes": ["The remaining notes are on the crystal's structure and ground state.", "The crystal's relaxation began in space group P-1 with 12 atoms in the primitive cell, and ended within 0.03 Å of the higher symmetry of space group C2/m.", "Without a U, the gap in r²SCAN of a compound with moments on an open d shell can be several times too narrow.", "The ground state leaves out spin–orbit coupling, which is strong on Ru, and can change or remove the moments, and with them the order and any gap."]}, "run_times": {"this_property": ["r²SCAN single point with electric field gradients (24 atoms, 105 k-points, spin-polarised): 37 s on 16 vCPUs (Intel Xeon)."]}}